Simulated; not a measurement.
{"material": "amorphous Si₇₈Mg₂₂ oxynitride with 62% N", "family": "silicate glasses and oxynitrides", "design": {"base": "Si", "second": "Mg", "second_percent": 22, "third": null, "third_percent": 0, "fourth": null, "fourth_percent": 0, "nitrogen": 62}, "nominal_atomic_percent": {"Mg": 9.33, "N": 35.72, "O": 21.89, "Si": 33.07}, "method": "The learned potential PET-MAD-S 1.6 cooled 6 melts of about 101 atoms (starting temperature 3800 to 4400 K) at 84 to 96 K/ps, with its pressure corrected to DFT's, to 45% of their starting temperature, and then to 300 K in a few ps. r²SCAN+rVV10 then relaxed each glass's atoms and volume at 0 K. Springs kept the hot anions from pairing. So fast a quench leaves more disorder than a real glass has, and the composition may really crystallise or unmix. VASP then calculated the cells in r²SCAN+rVV10 at one k-point, without spin. A cell counts as relaxed if no force is over 0.15 eV/Å. A learned potential proposes how the ions follow a strain or a field, and directions in which it slides are pinned. That can leave one cell's modulus a fifth too high. The moduli are Voigt's averages, an upper bound. Neighbours are counted within 1.32 times the cation's usual distance to its three nearest anions, and their means are over the cations. The mean bond length averages each kind of bond's median. The formation energy is from the elements' crystals and molecules, whose runs had their own cutoff and k-meshes, with no correction. The electrons' responses are plain r²SCAN's. The spectrum is of independent electrons on a finer mesh, with the empty bands raised by HSE06's shift. Tauc's line is fitted where α is 30,000 to 200,000 per cm, and no gap is given where it ends well below the cells' lowest transitions. The index is at 633 nm, from ε∞ in a finite field, with that spectrum's dispersion.", "check_against_measurements": {"summary": "Against measurements on dense films and bulk glasses of oxides and oxynitrides, this method's mean error, and its root-mean-square error in a change, were: density 1% low and 5% (45 cases); Young's modulus 18% low and 21% (29 cases); index 1% high and 3% (34 cases); dielectric constant κ 3% low and 37% (76 cases); Tauc gap 13% low and 23% (31 cases, and 1 with no value). Over amorphous materials of all sorts, they were 1% high and 2% for 50 bond lengths, and 1% high and 13% for 53 coordination numbers. No formation energy or thermal conductivity was compared.", "properties": {"density": {"bar": "met", "least_change_taken_as_resolved": "12%"}, "Young's modulus": {"bar": "missed, with an error in a change of 21% (23% among films), against a bar of 11% and 64% for predicting no change", "least_change_taken_as_resolved": "26%"}, "refractive index": {"bar": "missed, with an error in a change of 4.1% among films, against a bar of 3.5% and 19% for predicting no change", "least_change_taken_as_resolved": "7%"}, "dielectric constant κ": {"bar": "missed, with an error in a change of 37% (45% among films), against a bar of 15% and 90% for predicting no change", "least_change_taken_as_resolved": "45%"}, "Tauc gap": {"bar": "missed, with an error in a change of 23%, against a bar of 9% and 39% for predicting no change", "least_change_taken_as_resolved": "26%"}, "mean bond length": {"bar": "missed, with an error in a change of 2.7% among films, against a bar of 2% and 22% for predicting no change", "least_change_taken_as_resolved": "4%"}, "mean coordination number": {"bar": "missed, with an error in a change of 13% (15% among films), against a bar of 10% and 69% for predicting no change", "least_change_taken_as_resolved": "17%"}}}, "density_g_per_cm3": {"mean": 2.902, "standard_error": 0.032, "cells": 6}, "youngs_modulus_gpa": {"mean": 183.432, "standard_error": 3.808, "cells": 6}, "refractive_index": {"mean": 1.85, "standard_error": 0.008, "cells": 4}, "static_dielectric_constant": {"mean": 8.014, "standard_error": 0.153, "cells": 4}, "tauc_gap_ev": {"mean": 5.017, "standard_error": 0.178, "cells": 4}, "mean_coordination": {"mean": 4.203, "standard_error": 0.021, "cells": 6}, "mean_bond_length_angstrom": {"mean": 1.809, "standard_error": 0.003, "cells": 6}, "formation_energy_ev_per_atom": {"mean": -1.76, "standard_error": 0.008, "cells": 6}, "reuss_lower_bound_on_youngs_modulus_gpa": 171.635, "neighbours": {"Mg": {"N": {"number": 2.946, "median_distance_angstrom": 2.14}, "O": {"number": 1.804, "median_distance_angstrom": 2.084}}, "N": {"Mg": {"number": 0.764, "median_distance_angstrom": 2.14}, "Si": {"number": 2.616, "median_distance_angstrom": 1.733}}, "O": {"Mg": {"number": 0.765, "median_distance_angstrom": 2.084}, "Si": {"number": 1.856, "median_distance_angstrom": 1.65}}, "Si": {"N": {"number": 2.825, "median_distance_angstrom": 1.733}, "O": {"number": 1.225, "median_distance_angstrom": 1.65}}}, "spectrum": {"note": "Near and below the gap it includes the defect states that so fast a quench leaves.", "photon_energy_ev": [4.0, 4.5, 5.0, 5.5, 6.0, 6.5, 7.0, 7.5, 8.0], "epsilon_2": [0.003, 0.016, 0.057, 0.155, 0.325, 0.623, 1.077, 1.646, 2.256]}, "notes_on_the_results": {"remarks": ["HSE06's highest filled and lowest empty levels at Γ, which may be a defect's, lie 3.69, 3.68, 4.74, 4.24 eV apart in the cells. It puts the six levels on each side of the gap 0.92 eV further apart, on average, than r²SCAN does.", "Tauc's line is fitted to the cells' mean r²SCAN spectrum of independent electrons, raised by that much, where α is 30,000 to 200,000 cm⁻¹. α first reaches 10,000 cm⁻¹ at 5.15 eV and 100,000 cm⁻¹ at 6.60 eV.", "The cells' own indices are 1.849, 1.843, 1.873, 1.835, and those cells' mean density is 2.888 g/cm³."]}, "run_times": ["melt and quench on the learned potential PET-MAD-S 1.6 (with VASP's single points, to correct its pressure), 6 runs (99 to 102 atoms): 3,018 to 4,022 s each on 4 vCPUs (Intel Xeon).", "r²SCAN+rVV10 relaxation in VASP, 6 runs (99 to 102 atoms): 152 to 387 s each on 16 vCPUs (AMD EPYC, Intel Xeon).", "r²SCAN response to a field in VASP, 4 runs (99 to 102 atoms): 890 to 1,543 s each on 16 vCPUs (AMD EPYC, Intel Xeon).", "r²SCAN+rVV10 force constants in VASP, 4 runs (99 to 102 atoms): 345 to 666 s each on 16 vCPUs (AMD EPYC, Intel Xeon).", "r²SCAN+rVV10 elastic constants in VASP, 6 runs (99 to 102 atoms): 526 to 995 s each on 16 vCPUs (AMD EPYC, Intel Xeon).", "HSE06 levels in VASP, 4 runs (99 to 102 atoms): 74 to 169 s each on 16 vCPUs (AMD EPYC, Intel Xeon).", "r²SCAN optical spectrum in VASP, 4 runs (99 to 102 atoms): 458 to 578 s each on 16 vCPUs (AMD EPYC, Intel Xeon)."]}